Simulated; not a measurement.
{"formula": "La3MnS6", "space_group": "Cmc2_1", "property": "band gap", "method": {"name": "HSE06, without phonons or spin–orbit coupling", "program": "dft", "known_error": "In our tests on 44 magnetic insulators of 3d metals, HSE06 missed the measured gap, mostly an edge of absorption, by 0.7 eV on average, and was usually too wide."}, "notes": ["The least direct gap is taken within one spin.", "HSE06's band edges were sought on its k-mesh, at points where the ground state's bands lie at or near their edges, and where its own levels pointed to a narrower gap. So a place that symmetry doesn't fix is usually taken from those bands, and is only rough.", "HSE06 can hold up moments and open a false gap in a compound that is really a metal, as many with one d electron or a mixed valence are.", "Coordinates of k are in the reciprocal axes of the conventional cell.", "The remaining notes are on the crystal's structure and ground state.", "Without a U, r²SCAN+rVV10 can turn an insulating sulfide or selenide with moments into a metal, as r²SCAN did GaV₄S₈ in our tests, though most such metals had no gap in HSE06 either.", "r²SCAN+rVV10 can give a metal moments that are too large, or that the real one lacks, and can choose the wrong order."], "caution": "The crystal's structure or ground state is in some doubt; see the notes after the results.", "values": {"band_gap_eV": 0.62, "gap_type": "indirect", "valence_top_at": "zone-boundary point k = (0, 1, 0)", "conduction_bottom_at": "near k = (0.27, 0, 0)", "least_direct_gap_eV": 0.66, "least_direct_gap_at": "near k = (0.27, 0, 0)"}, "structure": {"cell": {"a": 10.924, "b": 13.968, "c": 6.795}, "sites": [["La", "4a", 0, 0.1036, 0], ["La", "8b", 0.1828, 0.4001, 0.0635], ["Mn", "4a", 0, 0.3035, 0.6048], ["S", "4a", 0, 0.2802, 0.2676], ["S", "4a", 0, 0.4603, 0.7443], ["S", "8b", 0.1574, 0.2384, 0.7742], ["S", "8b", 0.1617, 0.0203, 0.2831]], "relaxed_in": "r²SCAN+rVV10", "starting_structure": "a calculated one from the Alexandria database"}, "ground_state": {"method": "r²SCAN+rVV10", "program": "dft", "energy_above_hull_meV_per_atom": 96, "band_gap_eV": 0.0, "magnetic_order": "ferromagnetic", "kind_of_order_is_decided_in_this_method": false}, "notes_on_the_results": {"notes": ["Both edges belong to the majority spin.", "The structure was relaxed as a metal's, since r²SCAN+rVV10 leaves it no gap.", "The remaining notes are on the crystal's structure and ground state.", "The magnetic order is undecided, since the lowest states are too close to rank with confidence."]}, "run_times": {"this_property": ["HSE06 single point with band energies, 3 runs (20 atoms, 36 k-points, spin-polarised): from 2.1 min (bands at 13 k-points) to 2.5 min (bands at 14 k-points) on 32 vCPUs (AMD EPYC), summing to 6.8 min.", "PBEsol+U single point, 2 runs (20 atoms, 8 k-points, spin-polarised): 21 to 23 s each on 4 vCPUs (AMD EPYC).", "PBEsol+U search for the lowest filling of the orbitals (20 atoms, 8 k-points, spin-polarised, light settings): 20 s on 4 vCPUs (AMD EPYC).", "HSE06 single point with band energies (20 atoms, 36 k-points, bands at 7 k-points, spin-polarised): 11 min on 32 vCPUs (AMD EPYC).", "Together these used 9.4 vCPU-hours."]}}